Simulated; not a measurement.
{"material": "Ruddlesden–Popper Sr₄Ti₃O₁₀ with 2 Sn for Ti in 2 formula units, in the lowest arrangement found, stress-free", "wanted": "its permittivity, soft modes and gap, as a capacitor's dielectric", "series": ["Ruddlesden–Popper Sr₄Ti₃O₁₀ with 2 M for Ti in 2 formula units, in the lowest arrangement found, stress-free: M changes", "Ruddlesden–Popper Sr₄Ti₃O₁₀ with n times 1 Sn for Ti, in the lowest arrangement found, stress-free: the share changes"], "method": "Plane-wave PAW DFT in VASP 6.6.1 (a patched build, r10), at 0 K and without spin, in a neutral periodic cell, Sr₈Ti₄Sn₂O₂₀. It has a cutoff of 600 eV, mostly the GW potentials, a correction for Pulay stress, and 16 k-points, moved a quarter of a step off Γ. The learned potential PET-MAD relaxed all 6 distinct arrangements of the added and missing atoms. It then searched for distortions from 190 shaken starts, and PBEsol relaxed its lowest 6 minima and went on from the lowest. The arrangements had two searches, of which the second and longer favoured symmetric ones, and replaced the first only if PBEsol put it 3 meV per formula unit lower. As the cell repeats, its added Sn atoms form endless sheets of sites under 4 Å apart. Each functional relaxed the atoms and the lattice itself, and went on downhill wherever a vibration at Γ was unstable, alone or with a strain, whose stiffness was taken from the learned potential. So only distortions with this cell's period were tried. Force constants are by central differences: along all 99 directions in PBEsol, and along the soft and polar ones (21 in r²SCAN+rVV10 and 20 in the LDA) in the others, with PBEsol's between the rest. Optical permittivities and Born charges are by perturbation theory, which VASP doesn't have for meta-GGAs. So each permittivity that is labelled r²SCAN+rVV10 has that functional's structure and forces, but PBEsol's optical part and Born charges on that structure. For fields of 1 MV/cm, the atoms are relaxed at fixed strain under the field's forces on their zero-field Born charges, with the symmetry that the field leaves. Gaps are on a finer mesh through Γ. A hybrid's is for the r²SCAN+rVV10 structure, as PBEsol's gap there plus the hybrid's change from it on a coarse mesh. The dielectric-dependent hybrid is PBE0 with its share of exact exchange set to 1 over PBEsol's mean optical permittivity there.", "definitions": "Permittivities are relative and at fixed strain, for one domain with classical ions at 0 K, and have no part from moving walls, hopping defects or carriers. a, b and c are the conventional axes of the ideal Ruddlesden–Popper structure, as this cell deforms them. Where it shears them, values along a, b and c are along the three perpendicular directions that lie nearest to them. A mean is a third of the trace. A numerical range is for every force constant being 0.1 eV/Å² stiffer or softer, and a permittivity is given as over a value where a direction that carries a dipole is too flat to resolve. The permittivity between two fields is the change in electric displacement over the change in field, each applied to the relaxed cell. An axis's soft mode is the lowest transverse vibration that gives at least a tenth of the ions' permittivity along it, or else the one that gives most. Where several give about a tenth, a slight change in the forces can change which that is. A negative frequency is an imaginary one. A polar distortion is one that allows a polarisation which the ions on their ideal sites wouldn't, and may be only a dopant's off-centring. Shifts are from the nearest ideal sites, less the anions' mean shift. Their polarisation has no part from the electrons, and includes that of the atoms that move around a dopant or vacancy, which isn't ferroelectricity. Space groups hold within 0.012 Å, and coordinations are Hoppe's effective ones. A cell's framework is the bonds of the cations on Ti's sites, up to 1.3 times each one's mean length. The cell counts as its phase while it keeps most of the ideal framework's bonds, gains few others, and keeps roughly its shape, so it may be tilted, distorted, or rebuilt around a dopant.", "known_errors": ["Against measurements, where the first method is judged by marks that were set beforehand. In these checks alone, a cell with any polar distortion counts as having a 1/ε of 0, since none of the measured crystals is ferroelectric.", "1/ε of titanates and KTaO₃ at room temperature, in r²SCAN+rVV10, PBEsol and the LDA: 5 values are off by a mean 46%, 61% and 32%, or with signs −43%, −61% and −12% (mark 20%). That misses. Scored again afterwards, with each polar cell's own permittivity: 5 values are off by a mean 36%, 42% and 32%, or with signs −33%, −41% and −12%.", "1/ε of rutile, titanates and BaZrO₃ under 50 K, in r²SCAN+rVV10, PBEsol and the LDA: 6 values are off by a mean 32%, 49% and 31%, or with signs −27%, −49% and −2.7% (mark 20%). That misses.", "1/ε between undoped oxides or their axes, in r²SCAN+rVV10, PBEsol and the LDA: 20 changes are off by 23%, 24% and 26% of their mean size (mark 50%); the sign is right in 20, 20 and 20 of 20 (mark 80%). That passes. Scored again afterwards, with each polar cell's own permittivity: 20 changes are off by 24%, 26% and 26% of their mean size; the sign is right in 20, 19 and 20 of 20.", "1/ε with doping or alloying, in rutile, perovskites and MgO, where Al in rutile has only a sign, in r²SCAN+rVV10, PBEsol and the LDA: 7 changes are off by 132%, 122% and 136% of their mean size (mark 50%); the sign is right in 8, 5 and 7 of 10 (mark 80%). That misses. Scored again afterwards, with each polar cell's own permittivity: 7 changes are off by 62%, 72% and 63% of their mean size; the sign is right in 8, 6 and 7 of 10.", "Whether a crystal, alloy or strained film is ferroelectric when cold, in r²SCAN+rVV10, PBEsol and the LDA: it's right in 17, 15 and 17 of 19 (mark 80%). That passes.", "SrTiO₃'s permittivity between ±1 MV/cm at room temperature, from a fit that is probably extrapolated, and which of two directions in rutile a field lowers more, in r²SCAN+rVV10, PBEsol and the LDA: 1 value is off by 39%, 54% and 17%, or with signs 39%, 54% and 17% (mark 30%); the sign is right in 1, 1 and 1 of 1 (mark 100%). That misses.", "Undoped oxides' soft modes at room temperature, in r²SCAN+rVV10, PBEsol and the LDA: 11 values are off by a mean 17%, 27% and 15%, or with signs −14%, −27% and −9% (mark 15%). That misses.", "Undoped oxides' lattice constants at room temperature, in r²SCAN+rVV10, PBEsol and the LDA: 12 values are off by a mean 0.2%, 0.3% and 1.2%, or with signs −0.2%, −0.3% and −1.2% (mark 0.5%). That passes.", "Undoped oxides' optical permittivity, which for the first method is PBEsol's on its structure, in r²SCAN+rVV10, PBEsol and the LDA: 7 values are off by a mean 15%, 16% and 15%, or with signs 15%, 16% and 15% (mark 10%). That misses.", "Undoped oxides' gaps, mostly optical ones, in HSE06, the dielectric-dependent hybrid, r²SCAN+rVV10, PBEsol and the LDA: 18 values are off by a mean 8%, 6%, 29%, 42% and 40%, or with signs −2.6%, 3.0%, −29%, −42% and −40% (mark 10%); 11 changes are off by 38%, 20%, 38%, 48% and 43% of their mean size (mark 50%); the sign is right in 10, 11, 10, 9 and 10 of 11 (mark 80%). That passes.", "A ferroelectric cell's permittivity is that of one frozen domain. So a dopant or strain that makes it more polar can lower it here, and yet raise it at room temperature, by bringing the Curie point nearer. No such permittivity has a check against measurements.", "A finer k-mesh moved a soft mode's force constant by up to 0.1 eV/Å² in rutile, anatase and SrTiO₃, which is about 3% of a permittivity of 100, and 30% of one of 1,000. Equivalent axes can differ by as much. Four cases were repeated whole on finer meshes, which moved their gaps by under 1%.", "In the first 63 repeats in Quantum ESPRESSO, with other potentials, PBEsol's 1/ε differed by a median 3%. Soft crystals differed more: KTaO₃'s permittivity was about 330 here and 2,500 there, and BaO's 109 and 75.", "A doped cell is one arrangement, and not an average over them. So the arrangement, and the cell's shape, can decide the sign of a change, and of a trend with the share.", "The learned potential slightly favours polar forms. Of the first 135 cells that were searched again from another seed, two ended lower, by 1 and 4 meV per formula unit. "], "static_permittivity_along_a_b_c": {"r²SCAN+rVV10": [151, 151, 21.0], "PBEsol": [128, 128, 22.3], "LDA": [96.8, 96.8, 20.8]}, "mean_static_permittivity": {"r²SCAN+rVV10": 108, "PBEsol": 93.0, "LDA": 71.4}, "principal_static_permittivities": {"r²SCAN+rVV10": [21.0, 150, 153], "PBEsol": [22.2, 128, 129], "LDA": [20.8, 93.5, 100]}, "optical_permittivity_along_a_b_c": {"PBEsol on the r²SCAN+rVV10 structure": [5.13, 5.13, 4.94], "PBEsol": [5.1, 5.1, 4.94], "LDA": [5.11, 5.11, 4.93]}, "along b (the most polarisable axis in PBEsol)": {"static_permittivity's_numerical_range": {"r²SCAN+rVV10": [139, 166], "PBEsol": [119, 140], "LDA": [91.4, 103]}, "permittivity_between_fields_of_±1_MV_per_cm": {"r²SCAN+rVV10": 102, "PBEsol": 117, "LDA": 85.8}, "polarisation_gained_in_each_field_uC_per_cm2": {"r²SCAN+rVV10": [8.92, 8.92], "PBEsol": [10.28, 10.28], "LDA": [7.5, 7.5]}, "energy_stored_in_each_field_J_per_cm3": {"r²SCAN+rVV10": [3.73, 3.73], "PBEsol": [4.47, 4.47], "LDA": [3.52, 3.52]}}, "soft_mode_along_a_b_c_per_cm": {"r²SCAN+rVV10": [77, 77, 183], "PBEsol": [74, 74, 180], "LDA": [79, 79, 185]}, "its_share_of_the_ions'_permittivity": {"r²SCAN+rVV10": [0.22, 0.22, 0.17], "PBEsol": [0.14, 0.14, 0.12], "LDA": [0.1, 0.1, 0.13]}, "the_cell's_lowest_and_highest_optical_vibration_per_cm": {"PBEsol": [44, 782]}, "gap_eV": {"r²SCAN+rVV10": 2.38, "PBEsol": 2.03, "LDA": 1.98, "HSE06": 3.53, "dielectric-dependent hybrid": 3.77}, "dielectric-dependent_hybrid's_share_of_exact_exchange": 0.197, "space_group": {"r²SCAN+rVV10": "Cmce", "PBEsol": "P2_1/c", "LDA": "P2_1/c"}, "a_b_c_A": {"r²SCAN+rVV10": [3.923, 3.923, 28.51], "PBEsol": [3.925, 3.925, 28.424], "LDA": [3.884, 3.884, 28.188]}, "angles_deg": {"r²SCAN+rVV10": [90.0, 90.0, 90.0], "PBEsol": [89.9, 89.9, 90.1], "LDA": [89.9, 89.9, 90.1]}, "volume_per_formula_unit_A3": {"r²SCAN+rVV10": 219.4, "PBEsol": 218.91, "LDA": 212.6}, "mean_polar_shift_of_Ti_along_a_b_c_A": {"r²SCAN+rVV10": [0.0, 0.0, 0.0], "PBEsol": [0.0, 0.0, 0.0], "LDA": [0.0, 0.0, 0.0]}, "mean_angle_at_the_anions_that_join_octahedra_deg": {"r²SCAN+rVV10": 172.0, "PBEsol": 169.3, "LDA": 169.8}, "saddles_that_it_left": {"PBEsol": ["Cmce, with a vibration of 25i per cm, for a gain of 1.09 meV per formula unit"]}, "what_explains_them_in_r²SCAN+rVV10": {"by_element": {"Sr": {"mean_bond_A": 2.694, "shortest_bond_A": 2.467, "coordination": 9.5, "largest_shift_A": 0.12, "mean_PBEsol_born_charge_along_a_b_c_e": [2.44, 2.44, 2.68]}, "Ti": {"mean_bond_A": 1.96, "shortest_bond_A": 1.938, "coordination": 6.0, "largest_shift_A": 0.11, "mean_PBEsol_born_charge_along_a_b_c_e": [6.98, 6.98, 5.49]}, "Sn": {"mean_bond_A": 2.036, "shortest_bond_A": 2.019, "coordination": 6.0, "largest_shift_A": 0.0, "mean_PBEsol_born_charge_along_a_b_c_e": [4.2, 4.2, 4.98]}, "O": {"largest_shift_A": 0.48, "mean_PBEsol_born_charge_along_a_b_c_e": [-2.79, -2.79, -2.67]}}, "framework's_bonds": {"ideal": 36, "lost": 0, "new": 0}, "valence_edge": {"over_the_mean_potential_at_the_oxygen_cores_eV": 121.94, "elements'_shares": {"O": 0.98}}, "conduction_edge": {"over_the_mean_potential_at_the_oxygen_cores_eV": 124.32, "elements'_shares": {"Ti": 0.95}}}, "changes": {"from": "Ruddlesden–Popper Sr₄Ti₃O₁₀, stress-free", "1000 over the mean static permittivity": {"r²SCAN+rVV10": 3.9, "PBEsol": 8.8, "LDA": 7.3, "methods_agree_on_the_sign": "yes"}, "the permittivity between fields of ±1 MV/cm along the most polarisable axis": {"r²SCAN+rVV10": -45.0, "PBEsol": -55.0, "LDA": -49.2, "methods_agree_on_the_sign": "yes"}, "the gap, in eV": {"r²SCAN+rVV10": 0.11, "PBEsol": 0.16, "LDA": 0.1, "HSE06": 0.13, "dielectric-dependent hybrid": 0.32, "methods_agree_on_the_sign": "yes"}}, "r²SCAN+rVV10_structure": {"cell_A": [[3.923, 3.923, 0.0], [3.923, -3.923, 0.0], [-1.962, -1.962, -14.255]], "fractional_positions": {"Sr": "0.2033 0.5000 0.4066; 0.0735 0.5000 0.1470; 0.7033 0.0000 0.4066; 0.2967 0.0000 0.5934; 0.5735 0.0000 0.1470; 0.4265 0.0000 0.8530; 0.7967 0.5000 0.5934; 0.9265 0.5000 0.8530", "Ti": "0.3578 0.5000 0.7157; 0.1422 0.0000 0.2843; 0.8578 0.0000 0.7157; 0.6422 0.5000 0.2843", "Sn": "0.0000 0.0000 0.0000; 0.5000 0.5000 0.0000", "O": "0.1049 0.2538 0.7174; 0.1124 0.7538 0.7174; 0.2899 0.5000 0.5797; 0.4272 0.5000 0.8544; 0.3876 0.2538 0.2826; 0.6049 0.2462 0.7174; 0.2101 0.0000 0.4203; 0.7899 0.0000 0.5797; 0.0728 0.0000 0.1456; 0.9272 0.0000 0.8544; 0.3111 0.1889 0.0000; 0.3951 0.7538 0.2826; 0.6124 0.7462 0.7174; 0.1889 0.6889 0.0000; 0.8951 0.7462 0.2826; 0.8876 0.2462 0.2826; 0.7101 0.5000 0.4203; 0.5728 0.5000 0.1456; 0.6889 0.8111 0.0000; 0.8111 0.3111 0.0000"}}, "notes_on_the_results": {"doubts": ["The functionals end in different space groups, which adds to their differences."]}, "run_times": ["a search with the learned potential PET-MAD (34 atoms): 233 s on 16 vCPUs (AMD EPYC).", "a search with the learned potential PET-MAD (34 atoms): 373 s on 32 vCPUs (Intel Xeon).", "PBEsol relaxation in VASP, 9 runs (34 atoms): 410 to 1,229 s each on 32 vCPUs (AMD EPYC, Intel Xeon).", "PBEsol forces on displaced atoms in VASP, 8 runs (34 atoms): 1,281 to 2,616 s each on 32 vCPUs (AMD EPYC).", "r²SCAN+rVV10 relaxation in VASP (34 atoms): 3,182 s on 32 vCPUs (AMD EPYC).", "PBEsol permittivity and Born charges by perturbation theory in VASP, 2 runs (34 atoms): 2,453 to 5,050 s each on 32 vCPUs (AMD EPYC, Intel Xeon).", "r²SCAN+rVV10 forces on displaced atoms in VASP, 4 runs (34 atoms): 1,091 to 2,082 s each on 32 vCPUs (AMD EPYC).", "r²SCAN+rVV10 relaxation under constant forces in VASP, 2 runs (34 atoms): 1,313 to 2,881 s each on 32 vCPUs (AMD EPYC).", "r²SCAN+rVV10 levels on a fine mesh in VASP (34 atoms): 368 s on 32 vCPUs (AMD EPYC).", "PBEsol relaxation under constant forces in VASP, 2 runs (34 atoms): 207 to 1,220 s each on 32 vCPUs (AMD EPYC, Intel Xeon).", "PBEsol levels on a fine mesh in VASP, 2 runs (34 atoms): 224 to 266 s each on 32 vCPUs (AMD EPYC, Intel Xeon).", "LDA relaxation in VASP (34 atoms): 977 s on 32 vCPUs (AMD EPYC).", "LDA forces on displaced atoms in VASP, 2 runs (34 atoms): 1,081 to 1,412 s each on 32 vCPUs (AMD EPYC).", "LDA permittivity and Born charges by perturbation theory in VASP (34 atoms): 1,994 s on 32 vCPUs (AMD EPYC).", "LDA relaxation under constant forces in VASP (34 atoms): 577 s on 32 vCPUs (AMD EPYC).", "LDA levels on a fine mesh in VASP (34 atoms): 155 s on 32 vCPUs (Intel Xeon).", "HSE06 single point in VASP (34 atoms): 1,201 s on 32 vCPUs (AMD EPYC).", "dielectric-dependent hybrid single point in VASP (34 atoms): 1,332 s on 32 vCPUs (Intel Xeon)."]}